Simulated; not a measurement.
{"formula": "SrSnO3", "space_group": "Imma", "property": "point defect", "of": {"defect": "La on Sr's site"}, "method": {"name": "HSE06 supercell at one k-point, with the atoms relaxed from where r²SCAN left them after a search in PBEsol, and corrected for its size, with r²SCAN's changes of energy in a larger supercell of 130 atoms", "program": "VASP 6.6.1, with our DFT code for the band gap and the permittivities, and pydefect 0.10.1 for the correction", "known_error": "Twenty donors' levels were 0.13 eV from measured ones on average, but the eight deeper than 0.1 eV were 0.3 off and the worst 1.2; those tests had no larger supercell and no relaxation in the hybrid."}, "notes": ["Charges from +1 to −1 were calculated, in a supercell of 60 atoms whose images lie 9.9 Å apart. There, at one mean-value k-point, away from Γ, VASP relaxed 13 defect structures with PBEsol, and then, with r²SCAN, the best at each charge that the defect held. A relaxation stops, often at its first step in the second functional, once it is predicted to gain under 4 meV more in the first or 8 meV in the second, and that gain is counted. One that runs out of steps may have up to 50 meV left. The size correction (after Kumagai and Oba) uses a static permittivity of 13 to 22 by axis.", "Only the nearest neighbours are listed, so longer bonds may be left out.", "The remaining notes are on the crystal's structure and ground state.", "The gap in r²SCAN is typically 20 to 30% too narrow, by our tests."], "caution": "Some of these results are doubtful; see the notes after them.", "values": {"host_band_gap_eV": 3.47, "stable_charges": [1, 0], "further_charges_may_be_stable": true, "transition_levels": [{"charges": "+1/0", "above_valence_band_eV": 3.45, "below_conduction_band_eV": 0.02, "kind": "shallow donor"}]}, "structure": {"cell": {"a": 5.717, "b": 8.051, "c": 5.763}, "sites": [["Sr", "4e", 0, 0.25, 0.4927], ["Sn", "4a", 0, 0, 0], ["O", "4e", 0, 0.25, 0.9268], ["O", "8g", 0.25, 0.0402, 0.25]], "relaxed_in": "r²SCAN", "starting_structure": "a calculated one from the Materials Project"}, "ground_state": {"method": "r²SCAN", "program": "our DFT code", "energy_above_hull_meV_per_atom": 0, "magnetic_order": "none"}, "notes_on_the_results": {"notes": ["The perfect crystal gains by a distortion that a defect or a carrier set off in another calculation, so it is probably unstable at 0 K, and these numbers are for the undistorted form.", "VASP then relaxed the perfect cell and two of the defect's structures in HSE06, on the same lattice. The perfect cell's atoms hardly moved. The valence-band top is the perfect cell's highest level, moved by r²SCAN's step from its k-point to the true top, and the gap of 3.5 eV is HSE06's by our DFT code. These values leave out spin–orbit coupling, which hardly changes the ground state's gap.", "With r²SCAN, VASP also relaxed the states that are stable or nearly so in a larger supercell, of 130 atoms whose images lie 12.7 Å apart, and corrected them likewise. That changed their energies by +0.01 eV at +1. HSE06 wasn't run in that cell, and its energies at those charges are given the same changes.", "As the Fermi level rises through the gap, the defect's charge goes from +1 to 0. (+1/0) is shallow: no deeper state of its electron was found, and a hydrogen-like model with a calculated band mass of 0.34 free-electron masses binds it by roughly 0.017 eV. No negative state was found to be stable in the gap.", "Counting from the valence-band top, the study from r²SCAN's energies, in the same gap, has (+1/0) shallow, about 0.017 eV from the conduction-band bottom by a hydrogen-like model.", "At a charge of +1, it has 7 O at 2.44 to 2.80 Å, where Sr had 7 O at 2.50 to 2.90 Å.", "In HSE06 some of the charge is in a band at a charge of 0, so that state is left out.", "The defect's own relaxation in HSE06 gained 0.00 eV at +1.", "Where La has a partly filled d or f shell, its levels are less sure, since its starting structures and spins come from semilocal functionals, and a hybrid too can misplace such a shell. At a charge of −1 the extra electrons spread widely from each of the search's usual starting structures that settled in PBEsol, whose conduction band lies too low. So four distorted starting structures were relaxed again at a k-point where that band lies 1.22 eV higher. None gave a settled structure with those electrons localised in the gap. A DX centre isn't ruled out.", "These further numbers aren't settled. A state at a charge of 0 isn't counted, since some of the charge is in a band. If it is counted, then by HSE06's own states, at +1 and 0, (+1/0) lies 0.61 eV inside the conduction band. The energy of so spread an electron depends on the cell. At its one k-point, the perfect crystal's lowest empty level lies 0.91 eV above the conduction-band bottom, and the electron gains up to 0.16 eV by exchange with itself.", "A shallow level's depth isn't the hybrid's own, since the model takes its mass and permittivity from the study in r²SCAN. HSE06 often makes so wide a gap too narrow, by a few tenths of an eV or, in the widest, by over 2 eV, so levels may lie further from one edge or both than is given, and one just inside the true gap may be missed.", "Another form of this crystal is 4 meV per atom lower, so this one may be unstable to a distortion that this supercell can't hold."]}, "run_times": {"this_property": ["Our DFT code, r²SCAN single point (10 atoms, 4×4×4 k-mesh): 7 s on 4 vCPUs (AMD EPYC).", "Our DFT code, HSE06 single point with band energies (10 atoms, 4×4×4 k-mesh, bands at 1 k-point): 32 s on 16 vCPUs (AMD EPYC).", "Our DFT code, r²SCAN single point with band energies (10 atoms, 5×5×5 k-mesh, bands at 4 k-points): 8 s on 4 vCPUs (AMD EPYC).", "Our DFT code, r²SCAN DFPT Γ-point phonons, permittivity and Born charges with their ground state (10 atoms, 5×5×5 k-mesh, further k-points of its own for the field's response): 25 s on 16 vCPUs (AMD EPYC).", "pydefect, finite-size charge corrections, 14 runs: 2 s each on 4 vCPUs, summing to 28 s.", "Its runs, timed or not, include those on the perfect crystal, and the semilocal search for the defect's structures."]}}